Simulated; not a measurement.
{"formula": "Ir2FeGa", "space_group": "I4/mmm", "property": "magnetic ground state among collinear orders", "method": {"name": "r²SCAN", "program": "dft", "known_error": "On metals of V to Ni other than oxides and halides in our tests, it told rightly whether a magnet has a net moment or is an antiferromagnet in 82 of 96, made strong magnets' net moments 14% too large on average, and gave moments to 13 of 22 that have no magnetic order. Its competing phases and elements may have used any of our builds. Put on one zero, their energies agreed within 0.13 meV per atom in nine of ten, but about one magnetic run in fifty ended in another state."}, "notes": ["The moments are spins alone, and a site's is that within a sphere whose radius is about 0.4 of its atom's shortest bond.", "The values with spin–orbit coupling rest on a further run, with no atom moved and the spins started along c. All the others leave it out.", "Moments that are too large can reverse the polarisation's sign, as they do in iron.", "In our tests r²SCAN made most magnetic metals' net moments too large, a few by over half. A weak moment can be several times too large, and even a large one may not be real."], "caution": "Some of these results are doubtful; see the notes after them.", "structure": {"cell": {"a": 4.204, "c": 6.205}, "sites": [["Ir", "4d", 0, 0.5, 0.25], ["Fe", "2a", 0, 0, 0], ["Ga", "2b", 0, 0, 0.5]], "relaxed_in": "r²SCAN", "starting_structure": "a calculated one from the Open Quantum Materials Database"}, "values": {"magnetic_order": "ferromagnetic", "kind_of_order_is_decided_in_this_method": true, "net_moment_μB_per_formula_unit": 4.62, "magnetisation_T": 0.98, "site_moments_μB": {"Ir": 0.6, "Fe": 3.41}, "spin_polarisation_at_fermi_level_percent": -45, "with_spin_orbit": {"sizes_of_spin_moments_μB": {"Ir": 0.58, "Fe": 3.39}, "net_spin_moment_μB_per_formula_unit": 4.56}, "without_it_on_the_same_k_points": {"sizes_of_spin_moments_μB": {"Ir": 0.61, "Fe": 3.41}, "net_spin_moment_μB_per_formula_unit": 4.63}, "list_of_orders": [{"order": "parallel spins", "energy_meV_per_magnetic_atom": 0}, {"order": "spins opposed in half of the Fe–Fe pairs at 4.18 Å, 1/4 at 4.31 Å and none at 6.26 Å", "energy_meV_per_magnetic_atom": 68}, {"order": "spins opposed in none of the Fe–Fe pairs at 4.18 Å, half at 4.31 Å and all at 6.26 Å", "energy_meV_per_magnetic_atom": 95}, {"order": "spins opposed in all of the Fe–Fe pairs at 4.18 Å, half at 4.31 Å and none at 6.26 Å", "energy_meV_per_magnetic_atom": 104}]}, "ground_state": {"method": "r²SCAN", "program": "dft", "energy_above_hull_meV_per_atom": 0}, "notes_on_the_results": {"notes": ["By their coarse meshes of k-points, the list's energies can be several meV off.", "The polarisation is averaged over about 0.1 eV, and is negative since it favours the minority spin.", "This is the lowest state found from 14 collinear starts. The list's distances and energies, per Fe, are from rougher runs with fewer k-points, on the structure relaxed from parallel spins. With the two compared states relaxed and with the full k-points, the best other state of short period (spins opposed in all of the pairs at 4.18 Å, half at 4.31 Å and none at 6.26 Å) lies 95 meV per Fe higher. An order that turns over less often, as with two layers up and two down, or unevenly, as with one spin in four, lies closer to parallel spins, at +59 meV per Fe with the full k-points, but isn't counted as the best other state. At least one more order whose period is longer than the shortest in its direction lies closer too, and isn't counted either. The list leaves out further states, from +111 up."]}}